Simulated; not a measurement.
{"formula": "Tm2Ru2O7", "space_group": "Fd-3m", "property": "magnetic ground state among collinear orders", "method": {"name": "r²SCAN", "program": "our DFT code", "known_error": "On insulators without a U in our tests, it told rightly whether a magnet has a net moment or is an antiferromagnet in 124 of 135, missed measured ordered moments by 0.4 μB on average, and gave an order to 9 of 22 that really have none. Its competing phases and elements may have used one too. Put on one zero, their energies agreed within 0.13 meV per atom in nine of ten, but about one magnetic run in fifty ended in another state."}, "notes": ["The moments are spins alone, and a site's is that within a sphere whose radius is about 0.4 of its atom's shortest bond. That holds only a third to three quarters of a 4d or 5d ion's spin.", "A label such as O2 counts that element's sites, in the structure's order.", "Tm is calculated as trivalent, with its 4f electrons held in the core, so their moment and levels are left out. Its PAW file is pslibrary's, regenerated with an added f projector that was set by agreement with VASP.", "Tm's empty 4f level may really lie below the conduction band, and narrow the gap."], "caution": "Some of these results are doubtful; see the notes after them.", "structure": {"origin_choice": 2, "cell": {"a": 10.048}, "sites": [["Tm", "16c", 0, 0, 0], ["Ru", "16d", 0.5, 0.5, 0.5], ["O", "8a", 0.125, 0.125, 0.125], ["O", "48f", 0.4109, 0.125, 0.125]], "relaxed_in": "r²SCAN", "starting_structure": "a calculated one from the Materials Project"}, "values": {"magnetic_order_without_4f_moments": "antiferromagnetic", "kind_of_order_is_decided_in_this_method": false, "net_moment_without_4f_moments_μB_per_formula_unit": 0.0, "site_moments_without_4f_moments_μB": {"Ru": [1.18, -1.18], "O2": [0.08, -0.08, 0.0]}, "list_of_orders": [{"order": "spins opposed in 2/3 of the Ru–Ru pairs at 3.55 Å and 2/3 at 6.16 Å", "energy_meV_per_magnetic_atom": -66}, {"order": "the ground state's order (spins opposed in 2/3 of the Ru–Ru pairs at 3.55 Å and 1/3 at 6.16 Å)", "energy_meV_per_magnetic_atom": -65}, {"order": "spins opposed in half of the Ru–Ru pairs at 3.55 Å and half at 6.16 Å", "energy_meV_per_magnetic_atom": -50}, {"order": "spins opposed in 1/3 of the Ru–Ru pairs at 3.55 Å and 2/3 at 6.16 Å", "energy_meV_per_magnetic_atom": -33}, {"order": "parallel spins", "energy_meV_per_magnetic_atom": 0}]}, "ground_state": {"method": "r²SCAN", "program": "our DFT code", "energy_above_hull_meV_per_atom": 0}, "notes_on_the_results": {"notes": ["By their coarse meshes of k-points, the list's energies can be several meV off.", "The magnetic order is undecided, since the states that were compared may fill their orbitals differently. The values are for the one that ends lowest. Spins are opposed in 2/3 of the Ru–Ru pairs at 3.55 Å.", "This is the lowest state found from six collinear starts. The list's distances and energies, per Ru, are from rougher runs with fewer k-points, on the structure relaxed from parallel spins. With the two compared states relaxed and with the full k-points, this state lies 70 meV per Ru below parallel spins. The order that is lowest in the list has no final run to set against this one, so the pattern of the opposed spins is in doubt. The list leaves out the state without moments, which lies at +403.", "This order drops a symmetry axis through the Ru ions, whose partly filled d level can then take a filling of its orbitals that parallel spins may have missed. So its difference from parallel spins may not be a coupling of the spins, and the order is in doubt.", "In its magnetic order, a distortion shifts atoms by up to 0.02 Å, which is averaged out in the structure that is given.", "Without a U, the gap in r²SCAN of a compound with moments on an open d shell can be several times too narrow.", "The ground state leaves out spin–orbit coupling, which is strong on Ru, and can change or remove the moments, and with them the order and any gap."]}}